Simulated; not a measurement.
{"series": "Loss of Br from SiBrₙ as a radical, in the gas", "what_changes": "the number of ligands, n", "about": "These values are gathered from the members' own records, and the series may have further members that aren't given here. A pair of members is compared in the methods that have both. The methods disagree on it if two put it in opposite orders, each by more than any stated margin, and it's otherwise too close to tell if one is within that margin. Signs are counted likewise. A percentage is null where the mean size is within the margin. Agreement between methods doesn't show that they're right.", "quantities": [{"quantity": "the reaction's enthalpy at 298 K, in kJ/mol", "methods_and_checks": ["Single points, in Gaussian bases, on PBE0-D3(BJ) structures, with shared vibrational and spin–orbit terms. CCSD(T) is in a triple-zeta basis, with MP2's correction to quadruple zeta. A member may never have been made. The check that follows covers only the members that are marked as within it. On 36 measured main-group bond enthalpies (nearly all to H, halogens or alkyls, and none of them to Ga or In), ωB97M-V is off by a mean of 10 kJ/mol (3.1%), and passes the marks that were set beforehand."], "members": [{"member": "SiBr4", "note": "It's within the check.", "ωB97M-V": 362.1, "PBE0-D3(BJ)": 355.2, "r²SCAN-D4": 351.8, "ωB97M(2)": 370.0, "CCSD(T)": 366.7}, {"member": "SiBr3", "note": "It's within the check.", "ωB97M-V": 193.1, "PBE0-D3(BJ)": 228.6, "r²SCAN-D4": 240.2, "ωB97M(2)": 204.2, "CCSD(T)": 205.7}, {"member": "SiBr2", "note": "It's within the check.", "ωB97M-V": 359.3, "PBE0-D3(BJ)": 358.7, "r²SCAN-D4": 361.6, "ωB97M(2)": 363.2, "CCSD(T)": 354.9}, {"member": "SiBr", "note": "It's within the check.", "ωB97M-V": 360.1, "PBE0-D3(BJ)": 367.7, "r²SCAN-D4": 370.9, "ωB97M(2)": 359.2, "CCSD(T)": 353.5}], "agreement": {"margin": 4.0, "all methods": {"on_each_member's_sign": {"agree": 4, "disagree": 0}, "on_each_pair's_order": {"agree": 3, "disagree": 2, "too_close_to_tell": 1}}, "PBE0-D3(BJ) against ωB97M-V": {"on_each_member's_sign": {"agree": 4, "disagree": 0}, "on_each_pair's_order": {"agree": 3, "disagree": 0, "too_close_to_tell": 3}, "mean_difference": 8.9, "mean_absolute_difference_as_percent_of_the_mean_size": 4.0, "mean_absolute_difference_in_changes_between_members_as_percent_of_their_mean_size": 26.7}, "r²SCAN-D4 against ωB97M-V": {"on_each_member's_sign": {"agree": 4, "disagree": 0}, "on_each_pair's_order": {"agree": 3, "disagree": 0, "too_close_to_tell": 3}, "mean_difference": 12.5, "mean_absolute_difference_as_percent_of_the_mean_size": 5.5, "mean_absolute_difference_in_changes_between_members_as_percent_of_their_mean_size": 35.6}, "ωB97M(2) against ωB97M-V": {"on_each_member's_sign": {"agree": 4, "disagree": 0}, "on_each_pair's_order": {"agree": 3, "disagree": 0, "too_close_to_tell": 3}, "mean_difference": 5.5, "mean_absolute_difference_as_percent_of_the_mean_size": 1.9, "mean_absolute_difference_in_changes_between_members_as_percent_of_their_mean_size": 7.9}, "CCSD(T) against ωB97M-V": {"on_each_member's_sign": {"agree": 4, "disagree": 0}, "on_each_pair's_order": {"agree": 3, "disagree": 0, "too_close_to_tell": 3}, "mean_difference": 1.55, "mean_absolute_difference_as_percent_of_the_mean_size": 2.2, "mean_absolute_difference_in_changes_between_members_as_percent_of_their_mean_size": 13.1}}}, {"quantity": "the length of the bond that breaks, in Å", "methods_and_checks": ["Relaxed in PBE0-D3(BJ), in the DFT code. On 33 measured gas-phase bond lengths, PBE0-D3(BJ) is off by a mean of 0.009 Å (0.5%), and passes the marks that were set beforehand."], "members": [{"member": "SiBr4", "PBE0-D3(BJ)": 2.192}, {"member": "SiBr3", "PBE0-D3(BJ)": 2.213}, {"member": "SiBr2", "PBE0-D3(BJ)": 2.246}, {"member": "SiBr", "PBE0-D3(BJ)": 2.229}]}]}